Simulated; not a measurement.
{"formula": "AlSiCN", "space_group": "P3m1", "property": "infrared spectrum", "method": {"name": "r²SCAN, from the harmonic vibrations at Γ and the Born charges", "program": "dft", "known_error": "In our tests of r²SCAN on 200 measured infrared and Raman lines of 41 crystals, half of the frequencies were within 1.6% and nine in ten within 7%, soft ones worst, but no intensity was compared with a measurement."}, "notes": ["By symmetry, the optical modes are 3A1 + 3E, seen in both Raman and infrared spectra.", "Only a few kinds of bond are examined in naming a mode's motion, so it may also stretch others.", "The lines are at their harmonic, transverse frequencies. Stability away from Γ wasn't calculated. Intensities are areas, averaged over directions and for a mole of the formula as it's written. A relative one has the largest as 100. Brackets give the direction of the field that is absorbed. Only the main shares of the kinetic energy are given.", "The remaining notes are on the crystal's structure and ground state.", "The gap in r²SCAN is typically 20 to 30% too narrow, by our tests."], "values": {"infrared_active_lines": 6, "strongest_line_cm-1": 801, "its_intensity_km_per_mol": 2204, "total_intensity_km_per_mol": 5041, "highest_polar_longitudinal_frequency_cm-1": 981, "lines": [{"frequency_cm-1": 258, "symmetry": "E (⊥ c)", "relative_intensity": 0, "raman_active": true, "kinetic_energy": "Al 38%, Si 36%"}, {"frequency_cm-1": 548, "symmetry": "A1 (∥ c)", "relative_intensity": 15, "raman_active": true, "kinetic_energy": "Al 66%, Si 24%"}, {"frequency_cm-1": 657, "symmetry": "E (⊥ c)", "relative_intensity": 46, "raman_active": true, "kinetic_energy": "N 71%, Al 28%"}, {"frequency_cm-1": 703, "symmetry": "A1 (∥ c)", "relative_intensity": 67, "raman_active": true, "kinetic_energy": "Si 41%, N 40%, C 19%", "motion": "stretches Si–N"}, {"frequency_cm-1": 793, "symmetry": "A1 (∥ c)", "relative_intensity": 0, "raman_active": true, "kinetic_energy": "C 61%, N 38%"}, {"frequency_cm-1": 801, "symmetry": "E (⊥ c)", "relative_intensity": 100, "raman_active": true, "kinetic_energy": "C 70%, Si 30%", "motion": "stretches Si–C"}]}, "structure": {"cell": {"a": 3.091, "c": 5.022}, "sites": [["Al", "1a", 0, 0, 0], ["Si", "1b", "1/3", "2/3", 0.4894], ["C", "1a", 0, 0, 0.6011], ["N", "1b", "1/3", "2/3", 0.1293]], "relaxed_in": "r²SCAN", "starting_structure": "a calculated one from the Materials Project"}, "ground_state": {"method": "r²SCAN", "program": "dft", "energy_above_hull_meV_per_atom": 38, "magnetic_order": "none"}, "notes_on_the_results": {"notes": ["The Born charges, as means over directions and each element's atoms, are 2.67 for Al, 2.80 for Si, −2.73 for C and −2.74 for N."]}, "run_times": {"this_property": ["r²SCAN DFPT Γ-point phonons, permittivity and Born charges with their ground state (4 atoms, 243 k-points, further k-points of its own for the field's response): 14 s on 4 vCPUs (AMD EPYC)."]}}